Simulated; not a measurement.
{"formula": "ZrNF", "space_group": "P2_1/c", "property": "elastic stiffness", "method": {"name": "r²SCAN, from the stresses under strains of about 1% with the atoms relaxed, at 0 K", "program": "dft", "known_error": "In our tests of r²SCAN on semiconductors and insulators without moments, the bulk modulus was typically 6% from the measured one (167 crystals), and the shear modulus 4%, mostly too high (57)."}, "notes": ["The constants are the independent ones, in Voigt's notation, with x along a and y in the plane of a and b.", "The first three moduli are a polycrystal's, as Hill's means of Reuss's and Voigt's bounds, and they give the sound speeds and the Debye temperature. The hydrostatic bulk modulus is a single crystal's, in the limit of zero pressure. The minimum conductivity is Cahill's estimate of what vibrations alone would carry in the same solid fully disordered, at high temperature, and isn't the crystal's.", "An elastically stable crystal can still have unstable vibrations.", "The remaining notes are on the crystal's structure and ground state.", "The gap in r²SCAN is typically 20 to 30% too narrow, by our tests."], "caution": "Some of these results are doubtful; see the notes after them.", "structure": {"cell": {"a": 5.376, "b": 5.323, "c": 5.395, "beta": 99.98}, "sites": [["Zr", "4e", 0.1796, 0.0214, 0.2848], ["N", "4e", 0.0374, 0.7473, 0.5092], ["F", "4e", 0.4508, 0.1708, 0.6591]], "relaxed_in": "r²SCAN", "starting_structure": "a calculated one from the Materials Project"}, "values": {"bulk_modulus_GPa": 162, "shear_modulus_GPa": 65.6, "young_modulus_GPa": 173, "poisson_ratio": 0.32, "elastically_stable": true, "elastic_constants_GPa": {"C11": 258, "C12": 92.9, "C13": 108, "C22": 338, "C23": 70.8, "C33": 347, "C44": 59.8, "C55": 45.1, "C66": 55.7, "C15": 45.0, "C25": 9.7, "C35": -27.2, "C46": -2.2}, "density_g_per_cm3": 5.43, "hydrostatic_bulk_modulus_GPa": 158, "bulk_modulus_bounds_GPa": [158, 165], "shear_modulus_bounds_GPa": [54.4, 76.9], "universal_anisotropy_index": 2.1, "bulk_over_shear_modulus": 2.46, "young_moduli_along_x_y_z_GPa": [149, 301, 243], "linear_compressibilities_along_x_y_z_per_TPa": [3.12, 1.91, 1.31], "longitudinal_sound_speed_km_per_s": 6.77, "transverse_sound_speed_km_per_s": 3.48, "mean_sound_speed_km_per_s": 3.89, "debye_temperature_K": 497, "minimum_lattice_thermal_conductivity_W_per_m_K": 1.4}, "ground_state": {"method": "r²SCAN", "program": "dft", "energy_above_hull_meV_per_atom": 0, "magnetic_order": "none"}, "notes_on_the_results": {"notes": ["The crystal is so anisotropic that its polycrystal's shear modulus, and what follows from that, is only a rough guide."]}, "run_times": {"this_property": ["r²SCAN relaxation in a fixed cell for the elastic constants, 9 runs (12 atoms, 126 k-points): from 6 s to 18 s (both of those: 5 steps) on 16 vCPUs, summing to 72 s."]}}